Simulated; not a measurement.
{"formula": "Rb2HgNp2Se6", "space_group": "C2/m", "property": "band gap", "method": {"name": "HSE06, without phonons or spin–orbit coupling", "program": "dft", "known_error": "We have no test on such magnets, and in our tests on four magnetic dioxides of actinides HSE06 missed the measured gap by 0.3 eV on average."}, "notes": ["Whether the gap is direct is judged in the zone of the magnetic cell, which is twice as large as the crystal's primitive cell and folds its bands.", "HSE06 with spin–orbit coupling isn't set up here for magnets.", "Spin–orbit coupling, which is left out, splits a partly filled f shell, and may change this gap markedly.", "The remaining notes are on the crystal's structure and ground state.", "A partly filled 5f shell has several states in r²SCAN, and a calculation can end in one that is up to 0.1 eV per atom above the lowest, with another gap and another ranking of the magnetic orders.", "The ground state's moments on neptunium are the spins alone, without the orbital moments that spin–orbit coupling brings. The real moments on neptunium, and their order, may be quite different, or they may vanish.", "r²SCAN puts the filled 5f levels of neptunium too high and the empty ones too low, so the real gap may be much wider than r²SCAN's.", "r²SCAN+rVV10 can choose the wrong magnetic order, or give one to a crystal that really has none."], "caution": "Some of these results are doubtful; see the notes after them.", "structure": {"cell": {"a": 7.048, "b": 13.136, "c": 8.291, "beta": 104.6}, "sites": [["Rb", "4g", 0, 0.1513, 0], ["Hg", "2c", 0, 0, 0.5], ["Np", "4h", 0, 0.3323, 0.5], ["Se", "4i", 0.2567, 0, 0.3268], ["Se", "8j", 0.2445, 0.1873, 0.7024]], "relaxed_in": "r²SCAN+rVV10", "starting_structure": "a calculated one from the Alexandria database"}, "values": {"band_gap_eV": 1.99, "gap_type": "direct", "least_direct_gap_eV": 1.99, "band_gap_with_spin_orbit_eV": null}, "ground_state": {"method": "r²SCAN+rVV10", "program": "dft", "energy_above_hull_meV_per_atom": 74, "band_gap_eV": 0.95, "magnetic_order": "antiferromagnetic"}, "notes_on_the_results": {"notes": ["HSE06's state is the lower of two that were found with the d or f orbitals filled differently, by 43 meV per atom.", "The remaining notes are on the crystal's structure and ground state.", "Against the structure on which the magnetic orders were first compared, the lowest one's relaxation strains the crystal by up to 2.2%."]}, "run_times": {"this_property": ["HSE06 single point with band energies, 2 runs (22 atoms, 12 k-points, bands at 6 k-points, spin-polarised): 24 to 56 min each on 32 vCPUs (Intel Xeon).", "PBEsol+U single point, 2 runs (22 atoms, 4 k-points, spin-polarised): 24 s to 2.7 min each on 4 vCPUs (Intel Xeon).", "PBEsol+U search for the lowest filling of the orbitals (22 atoms, 4 k-points, spin-polarised, light settings): 96 s on 4 vCPUs (Intel Xeon).", "Together these used 43 vCPU-hours."]}}